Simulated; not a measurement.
{"material": "amorphous Si₀.₉Zn₀.₁O₁.₉ on 4H-SiC", "family": "amorphous insulators on GaN and silicon carbide", "design": {"channel": "4H-SiC", "host": "Si", "guest": "Zn", "share": 0.1, "nitrogen": 0}, "what": "one cell of amorphous Si₀.₉Zn₀.₁O₁.₉", "formula": "Zn4O76Si36", "method": "Quenched from the melt with the learned potential PET-MAD, which also gave the vibrations, and relaxed with its cell in r²SCAN (our DFT code). The gap with vibrations is from one snapshot, so its difference from the gap at rest is noisy. A gap is at Γ. It passes over one filled level for every 20 anions, and up to as many empty ones that are spread over fewer than ten atoms. The optical permittivity is from r²SCAN in VASP.", "check_against_measurements": {"summary": "Barriers for holes were compared with 18 photoemission values from three groups, mostly of simple oxides on GaN. A change of insulator within one group's values was 0.63 eV off, against 1.03 eV for predicting no change, but among the metal oxides alone it was hardly better than predicting no change. Barriers for electrons failed the same check (1.6 eV off, no better than no change), and oxynitrides, the interface's own dipole and the other properties are unchecked.", "properties": {"barrier for holes": {"bar": "missed, with an error in a change of 0.63 eV, where 0.5 was allowed and predicting no change gives 1.03", "least_change_taken_as_resolved": "0.65 eV"}}, "failed": {"barrier for electrons": "an error in a change of 1.63 eV, against a bar of 0.50 and 1.60 for predicting no change"}}, "known_limit": "Against 12 measured cases on GaN and SiC, ten of this method's conduction edges were within about 0.8 eV, as often high as low. MgO's was about 3 eV too low, and that of an oxide of Al and Ti 1.5 eV too high. So a change in the barrier for electrons between insulators was no better than predicting none.", "caveats": ["By our own rule, a cell is partly crystallised if its cations' strongest Bragg peak is over half a perfect crystal's. Glassy ones have 0.15 to 0.4 of it, and some lie between.", "The hybrid's gaps of these glasses can miss those of real films by about 2 eV either way. Silica's is 9.9 eV against a measured 8.9 (Afanas'ev and Stesmans, 2000), and MgO's barriers on GaN are 2.3 eV for holes and 0.1 for electrons, against a measured 1.2 and 2.8 (Supardan and colleagues, 2019)."], "quench_ps": 13.8, "partly_crystallised": false, "density_g_cm3": 2.342, "optical_permittivity_zz": 2.145, "gap_ev": {"r2scan": 5.21, "hse06": 6.455, "dielectric_dependent_pbe0": 9.476, "dielectric_dependent_pbe0_with_vibrations": 9.128}, "cations": {"Si": {"anions_around": 4.0, "median_bond_angstrom": 1.62}, "Zn": {"anions_around": 2.5, "median_bond_angstrom": 1.798}}, "largest_force_left_ev_angstrom": 0.051, "structure_from_learned_potential": {"lattice_angstrom": [[12.051, 0.0, 0.0], [0.0, 12.051, 0.0], [0.0, 0.0, 12.051]], "sites_fractional": [["O", 0.7608, 0.9596, 0.8566], ["Si", 0.3129, 0.1968, 0.6668], ["O", 0.4218, 0.2238, 0.597], ["O", 0.6113, 0.1196, 0.5644], ["Si", 0.1845, 0.4885, 0.9456], ["O", 0.7618, 0.5413, 0.0522], ["Zn", 0.3861, 0.6369, 0.9934], ["O", 0.6312, 0.5421, 0.6509], ["Si", 0.5753, 0.4804, 0.5454], ["O", 0.4439, 0.5201, 0.5511], ["O", 0.1052, 0.1011, 0.1188], ["Si", 0.7278, 0.419, 0.0158], ["O", 0.7278, 0.3493, 0.3406], ["Si", 0.5916, 0.9673, 0.1589], ["O", 0.1786, 0.4723, 0.0809], ["O", 0.6639, 0.0041, 0.0531], ["Si", 0.2001, 0.9815, 0.5769], ["Si", 0.4767, 0.155, 0.2904], ["O", 0.2708, 0.9229, 0.2262], ["Zn", 0.4303, 0.0537, 0.9494], ["O", 0.739, 0.9532, 0.6404], ["O", 0.1666, 0.1588, 0.9217], ["O", 0.4717, 0.9184, 0.1171], ["O", 0.1959, 0.371, 0.8802], ["O", 0.8032, 0.5424, 0.2665], ["Si", 0.6268, 0.987, 0.5787], ["O", 0.0744, 0.0141, 0.5988], ["O", 0.9208, 0.1575, 0.2317], ["Si", 0.3102, 0.9709, 0.3477], ["O", 0.0063, 0.2239, 0.6232], ["O", 0.5888, 0.3475, 0.5595], ["Si", 0.083, 0.4765, 0.4233], ["O", 0.6387, 0.5198, 0.4327], ["O", 0.3477, 0.6726, 0.4299], ["O", 0.2801, 0.5725, 0.912], ["O", 0.1085, 0.4795, 0.2922], ["O", 0.154, 0.5573, 0.5113], ["Si", 0.0417, 0.5526, 0.5958], ["Si", 0.1818, 0.8151, 0.9619], ["O", 0.0998, 0.7301, 0.0219], ["O", 0.4112, 0.4445, 0.1221], ["Si", 0.6607, 0.7881, 0.4406], ["Si", 0.5332, 0.5005, 0.1063], ["O", 0.8064, 0.7337, 0.155], ["Si", 0.1448, 0.4006, 0.1881], ["Si", 0.0055, 0.1897, 0.1316], ["Zn", 0.904, 0.03, 0.3477], ["O", 0.3929, 0.8145, 0.7747], ["O", 0.2544, 0.3259, 0.214], ["O", 0.4695, 0.7374, 0.5878], ["O", 0.2891, 0.6578, 0.6574], ["Si", 0.5372, 0.2273, 0.5301], ["O", 0.9388, 0.1983, 0.013], ["O", 0.0066, 0.6534, 0.6766], ["Si", 0.5018, 0.8121, 0.6952], ["Si", 0.9676, 0.0967, 0.6004], ["O", 0.6311, 0.9192, 0.4624], ["O", 0.9566, 0.5941, 0.0993], ["O", 0.2157, 0.9802, 0.4419], ["O", 0.798, 0.6466, 0.7309], ["Si", 0.2581, 0.2557, 0.9019], ["Si", 0.0088, 0.6386, 0.9831], ["O", 0.5182, 0.6239, 0.0611], ["Si", 0.3806, 0.6394, 0.5571], ["Si", 0.6769, 0.0407, 0.9242], ["O", 0.5948, 0.4196, 0.0131], ["O", 0.9005, 0.0858, 0.4872], ["O", 0.3365, 0.212, 0.8004], ["O", 0.3018, 0.804, 0.0326], ["O", 0.1348, 0.9402, 0.9696], ["O", 0.6599, 0.8749, 0.2219], ["O", 0.1937, 0.7801, 0.8322], ["O", 0.6041, 0.7445, 0.7512], ["Si", 0.3628, 0.3205, 0.1339], ["Si", 0.8273, 0.9536, 0.7396], ["O", 0.4526, 0.2401, 0.1902], ["O", 0.7718, 0.7755, 0.3677], ["O", 0.9029, 0.0612, 0.7146], ["O", 0.5991, 0.4911, 0.2223], ["O", 0.7689, 0.3097, 0.0961], ["Si", 0.1799, 0.0597, 0.013], ["O", 0.2148, 0.282, 0.6377], ["Si", 0.8317, 0.6036, 0.1496], ["Si", 0.2722, 0.7762, 0.7234], ["O", 0.7994, 0.3658, 0.9125], ["Si", 0.82, 0.248, 0.9801], ["O", 0.3908, 0.7458, 0.226], ["Si", 0.9118, 0.7099, 0.7585], ["O", 0.2804, 0.07, 0.638], ["O", 0.4029, 0.8842, 0.3915], ["O", 0.2278, 0.8615, 0.6299], ["O", 0.9659, 0.523, 0.4819], ["Si", 0.4258, 0.7554, 0.3569], ["O", 0.3646, 0.0909, 0.3267], ["O", 0.0558, 0.4355, 0.6633], ["Si", 0.3574, 0.8523, 0.1489], ["O", 0.0631, 0.5367, 0.9154], ["O", 0.0451, 0.3156, 0.1598], ["O", 0.8784, 0.9239, 0.2438], ["O", 0.5195, 0.2213, 0.3973], ["Zn", 0.8134, 0.2638, 0.2574], ["O", 0.31, 0.044, 0.0358], ["O", 0.6944, 0.7286, 0.5553], ["Si", 0.6938, 0.4748, 0.3174], ["O", 0.3372, 0.2722, 0.0102], ["O", 0.93, 0.6959, 0.8909], ["Si", 0.6809, 0.6645, 0.6714], ["O", 0.9022, 0.8415, 0.7341], ["O", 0.57, 0.071, 0.2419], ["O", 0.7399, 0.1595, 0.9256], ["Si", 0.7857, 0.8309, 0.2455], ["O", 0.5557, 0.7316, 0.3768], ["O", 0.0987, 0.3484, 0.4651], ["Si", 0.0928, 0.3214, 0.5989], ["O", 0.5554, 0.0505, 0.8715], ["O", 0.5267, 0.9366, 0.6546]]}, "structure_after_r2scan": {"lattice_angstrom": [[12.575, 0.189, 0.256], [0.189, 12.006, -0.074], [0.256, -0.074, 11.696]], "sites_fractional": [["O", 0.7378, 0.9697, 0.8388], ["Si", 0.3076, 0.2017, 0.6557], ["O", 0.4052, 0.238, 0.5749], ["O", 0.5844, 0.1149, 0.5661], ["Si", 0.1903, 0.5004, 0.9393], ["O", 0.7699, 0.5413, 0.0399], ["Zn", 0.3942, 0.6248, 0.9892], ["O", 0.6363, 0.532, 0.6596], ["Si", 0.5791, 0.4754, 0.5523], ["O", 0.4543, 0.5199, 0.5634], ["O", 0.1203, 0.1106, 0.121], ["Si", 0.7403, 0.4166, 0.0091], ["O", 0.731, 0.3475, 0.3421], ["Si", 0.5772, 0.9508, 0.1494], ["O", 0.1813, 0.4827, 0.0776], ["O", 0.6448, 0.9921, 0.0408], ["Si", 0.2047, 0.9816, 0.586], ["Si", 0.4687, 0.1467, 0.2882], ["O", 0.2773, 0.9253, 0.2279], ["Zn", 0.4371, 0.0976, 0.9454], ["O", 0.7368, 0.9682, 0.6189], ["O", 0.1768, 0.1662, 0.9175], ["O", 0.4661, 0.9011, 0.1074], ["O", 0.1983, 0.3798, 0.8743], ["O", 0.7975, 0.5405, 0.2607], ["Si", 0.6155, 0.9849, 0.5837], ["O", 0.0847, 0.0147, 0.6237], ["O", 0.9353, 0.1627, 0.2326], ["Si", 0.3115, 0.9695, 0.3536], ["O", 0.004, 0.2202, 0.624], ["O", 0.5834, 0.3408, 0.5597], ["Si", 0.0809, 0.4761, 0.4254], ["O", 0.6395, 0.5183, 0.4364], ["O", 0.3568, 0.666, 0.4359], ["O", 0.2894, 0.5744, 0.9077], ["O", 0.1111, 0.4869, 0.2922], ["O", 0.1411, 0.5557, 0.519], ["Si", 0.0291, 0.5487, 0.6014], ["Si", 0.1811, 0.817, 0.971], ["O", 0.0879, 0.7454, 0.0296], ["O", 0.4266, 0.4339, 0.1223], ["Si", 0.6491, 0.781, 0.4441], ["Si", 0.5418, 0.4915, 0.1035], ["O", 0.8076, 0.7335, 0.1492], ["Si", 0.15, 0.4069, 0.1848], ["Si", 0.0196, 0.1971, 0.1305], ["Zn", 0.907, 0.0247, 0.3374], ["O", 0.3898, 0.8114, 0.7884], ["O", 0.2576, 0.3343, 0.21], ["O", 0.47, 0.7401, 0.5944], ["O", 0.2964, 0.6557, 0.6646], ["Si", 0.5258, 0.2281, 0.5228], ["O", 0.9571, 0.2047, 0.0099], ["O", 0.9896, 0.6528, 0.6796], ["Si", 0.4996, 0.807, 0.7099], ["Si", 0.9775, 0.0901, 0.6026], ["O", 0.6099, 0.9106, 0.4683], ["O", 0.9558, 0.592, 0.0948], ["O", 0.2136, 0.9767, 0.4466], ["O", 0.7879, 0.6467, 0.7427], ["Si", 0.2603, 0.2644, 0.8944], ["Si", 0.0097, 0.6508, 0.9825], ["O", 0.52, 0.6133, 0.0547], ["Si", 0.3903, 0.6389, 0.5651], ["Si", 0.6743, 0.0569, 0.9251], ["O", 0.6128, 0.4125, 0.0095], ["O", 0.9337, 0.0703, 0.4794], ["O", 0.3395, 0.2204, 0.789], ["O", 0.2935, 0.7945, 0.0394], ["O", 0.1484, 0.9476, 0.9741], ["O", 0.6472, 0.8593, 0.2105], ["O", 0.1931, 0.7762, 0.8389], ["O", 0.5926, 0.7312, 0.7657], ["Si", 0.3653, 0.3189, 0.1298], ["Si", 0.8139, 0.959, 0.725], ["O", 0.4406, 0.2227, 0.18], ["O", 0.7578, 0.7759, 0.3663], ["O", 0.8964, 0.0581, 0.709], ["O", 0.6032, 0.487, 0.2217], ["O", 0.7879, 0.3178, 0.099], ["Si", 0.195, 0.0667, 0.0102], ["O", 0.2029, 0.2784, 0.6387], ["Si", 0.832, 0.6023, 0.1422], ["Si", 0.2774, 0.7752, 0.7322], ["O", 0.8093, 0.3532, 0.9031], ["Si", 0.838, 0.2445, 0.9831], ["O", 0.3904, 0.7379, 0.2273], ["Si", 0.8958, 0.7124, 0.7625], ["O", 0.286, 0.0718, 0.6334], ["O", 0.3998, 0.8795, 0.3954], ["O", 0.2397, 0.8633, 0.6381], ["O", 0.9632, 0.5195, 0.4833], ["Si", 0.4277, 0.7501, 0.3587], ["O", 0.3627, 0.0908, 0.3423], ["O", 0.0428, 0.4311, 0.6696], ["Si", 0.3565, 0.8435, 0.1484], ["O", 0.0782, 0.5583, 0.907], ["O", 0.0559, 0.323, 0.1582], ["O", 0.8463, 0.9339, 0.2369], ["O", 0.5208, 0.2215, 0.3847], ["Zn", 0.8281, 0.2682, 0.261], ["O", 0.3204, 0.0502, 0.0238], ["O", 0.6844, 0.723, 0.5618], ["Si", 0.6945, 0.4725, 0.3157], ["O", 0.3402, 0.279, 1.0], ["O", 0.9257, 0.7045, 0.8955], ["Si", 0.6762, 0.657, 0.6814], ["O", 0.8794, 0.8405, 0.7258], ["O", 0.5524, 0.0527, 0.2391], ["O", 0.7644, 0.145, 0.955], ["Si", 0.77, 0.831, 0.2402], ["O", 0.5528, 0.7244, 0.3765], ["O", 0.0972, 0.3462, 0.4633], ["Si", 0.0857, 0.3174, 0.6005], ["O", 0.5671, 0.113, 0.8799], ["O", 0.5351, 0.9317, 0.6806]]}, "run_times": ["r²SCAN and HSE06 on the channel's crystal in our DFT code (8 atoms): 8 s on 16 vCPUs (Intel Xeon).", "melt, quench and vibrations of the glass with PET-MAD, 6 runs (116 atoms): 1,247 to 2,965 s each on 4 vCPUs (AMD EPYC, Intel Xeon).", "r²SCAN relaxation of the glass in our DFT code, 6 runs (116 atoms): 167 to 259 s each on 16 vCPUs (AMD EPYC, Intel Xeon).", "levels of the glass in our DFT code, once with HSE06 and twice with dielectric-dependent PBE0, 6 runs (116 atoms): 216 to 389 s each on 16 vCPUs (AMD EPYC, Intel Xeon).", "melt and quench of the insulator on the channel with PET-MAD, 10 runs (290 atoms): 1,285 to 1,750 s each on 16 vCPUs (AMD EPYC).", "r²SCAN relaxation of the stack in our DFT code, 10 runs (386 atoms): 127 to 321 s each on 16 vCPUs (AMD EPYC, Intel Xeon)."]}